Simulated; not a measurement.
{"formula": "Bi2AsS", "space_group": "R-3m", "property": "electric field gradients and quadrupole couplings", "method": {"name": "r²SCAN+rVV10", "program": "dft", "known_error": "In our tests on 74 crystals, 83 quadrupole couplings of various elements lay typically 10% from the measured ones, and within 25% four times in five, though small ones can be far off."}, "notes": ["The gradients are for atoms at rest. Vzz is the tensor's principal value of largest size. A coupling is the size of eQVzz/h, for the isotope's tabulated quadrupole moment Q (Stone, IAEA, INDC(NDS)-0833, 2021, and for Bi arXiv:2503.19488). The gradients are calculated with harder PAW data than usual, which can change the gradients at elements other than Bi by about a tenth.", "Spin–orbit coupling is left out, which can move the gradients at and beside Bi. In our tests it moved some heavy elements' by next to nothing, and Bi's in Bi₂Se₃ by over half."], "caution": "Some of these results are doubtful; see the notes after them.", "values": {"sites": {"Bi": {"Vzz_1e21_V_per_m2": 13.1, "asymmetry": 0.0, "Vzz_axis": "along c", "isotope": "209Bi", "quadrupole_coupling_size_MHz": 134, "highest_NQR_line_MHz": 22.3}, "As": {"Vzz_1e21_V_per_m2": 5.6, "asymmetry": 0.0, "isotope": "75As", "quadrupole_coupling_size_MHz": 42.1, "highest_NQR_line_MHz": 21.1}, "S": {"Vzz_1e21_V_per_m2": 2.97, "asymmetry": 0.0, "isotope": "33S", "quadrupole_coupling_size_MHz": 4.98, "highest_NQR_line_MHz": 2.49}}}, "structure": {"cell": {"a": 4.014, "c": 22.193}, "sites": [["Bi", "6c", 0, 0, 0.2511], ["As", "3a", 0, 0, 0], ["S", "3b", 0, 0, 0.5]], "relaxed_in": "r²SCAN+rVV10", "starting_structure": "a calculated one from the Alexandria database"}, "ground_state": {"method": "r²SCAN+rVV10", "program": "dft", "energy_above_hull_meV_per_atom": 130, "magnetic_order": "none"}, "notes_on_the_results": {"notes": ["By Löwdin's projections, Bi's p orbital along the axis of Vzz holds 0.82 electrons, and the two across it 0.87 each on average. These counts move charge from anions to cations, so they compare only between sites with like neighbours, and to about 0.03 electron. In our tests an imbalance of under 0.2 electron followed the gradient poorly.", "At As and S, a coarser mesh of k-points may change the gradient by up to a quarter, or by 0.04 × 10²¹ V/m² where it is small.", "The remaining notes are on the crystal's structure and ground state.", "Started from a learned potential's guess instead, DFT relaxes the crystal into another form, with space group R-3m and 25.74 Å³ per atom, which is 7 meV per atom lower, and which the energy above the hull doesn't count."]}, "run_times": {"this_property": ["r²SCAN+rVV10 single point with electric field gradients, 2 runs (4 atoms, 800 eV cutoff): 17 s (4,000 k-points) and 45 s (10,800 k-points) on 16 vCPUs (AMD EPYC).", "r²SCAN+rVV10 single point (4 atoms, 2,646 k-points): 30 s on 4 vCPUs (AMD EPYC).", "Together these used 19 vCPU-minutes."]}}